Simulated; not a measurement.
{"formula": "Ga3AlP4", "space_group": "P-43m", "property": "point defect", "of": {"defect": "P on Al's site"}, "method": {"name": "HSE06 supercell at one k-point, with the atoms relaxed from where r²SCAN left them after a search in PBEsol, and corrected for its size, with r²SCAN's changes of energy in a larger supercell of 96 atoms", "program": "VASP 6.6.1, with our DFT code for the band gap and the permittivities, and pydefect 0.10.1 for the correction", "known_error": "This sort of defect wasn't checked systematically, but donors' levels deeper than 0.1 eV were 0.3 eV from measured ones on average, and anion vacancies' 0.5 eV; those tests had no larger supercell and no relaxation in the hybrid."}, "notes": ["Only the nearest neighbours are listed, so longer bonds may be left out.", "The remaining notes are on the crystal's structure and ground state.", "The gap in r²SCAN is typically 20 to 30% too narrow, by our tests."], "caution": "Some of these results are doubtful; see the notes after them.", "structure": {"cell": {"a": 5.46}, "sites": [["Ga", "3c", 0, 0.5, 0.5], ["Al", "1a", 0, 0, 0], ["P", "4e", 0.25, 0.25, 0.25]], "relaxed_in": "r²SCAN", "starting_structure": "an ordered model of a disordered alloy, made by putting other elements into a structure from the Materials Project or the Crystallography Open Database and relaxing it with the learned potential PET-OMat"}, "values": {"host_band_gap_eV": 2.29, "stable_charges": [2, 1, 0, -1], "transition_levels": [{"charges": "+2/+1", "above_valence_band_eV": 1.31, "below_conduction_band_eV": 0.98}, {"charges": "+1/0", "above_valence_band_eV": 1.36, "below_conduction_band_eV": 0.93}, {"charges": "0/-1", "above_valence_band_eV": 2.23, "below_conduction_band_eV": 0.06}], "capture_of_a_carrier": {"charge_before": 1, "captures": "hole", "zero_phonon_line_eV": 1.31, "relaxation_energy_eV": 0.29, "mean_phonon_energy_meV": 36, "huang_rhys_factor": 8.2, "classical_barrier_to_nonradiative_capture_eV": 0.9, "emission_peak_if_radiative_eV": 1.02, "emission_width_at_300_K_eV": 0.31}}, "ground_state": {"method": "r²SCAN", "program": "our DFT code", "energy_above_hull_meV_per_atom": 3, "magnetic_order": "none"}, "notes_on_the_results": {"notes": ["Charges from +2 to −2 were calculated, in a supercell of 48 atoms whose images lie 9.5 Å apart. There, at one mean-value k-point, away from Γ, VASP relaxed 18 defect structures with PBEsol, and then, with r²SCAN, the best at each charge that the defect held. A relaxation stops, often at its first step in the second functional, once it is predicted to gain under 4 meV more in the first or 8 meV in the second, and that gain is counted. One that runs out of steps may have up to 50 meV left. The size correction (after Kumagai and Oba) uses a static permittivity of 10.9.", "VASP then relaxed the perfect cell and five of the defect's structures in HSE06, on the same lattice. The perfect cell's atoms hardly moved. The valence-band top is the perfect cell's highest level, moved by r²SCAN's step from its k-point to the true top, and the gap of 2.3 eV is HSE06's by our DFT code.", "With r²SCAN, VASP also relaxed the states that are stable or nearly so in a larger supercell, of 96 atoms whose images lie 13.4 Å apart, and corrected them likewise. That changed their energies by +0.05 eV at +2, +0.01 eV at +1, −0.01 eV at 0, +0.06 eV at −1 and +0.34 eV at −2. HSE06 wasn't run in that cell, and its energies at those charges are given the same changes.", "As the Fermi level rises through the gap, the defect's charge goes from +2 to +1, then 0, then −1. (+2/+1) lies 1.31 eV above the valence-band top and 0.98 eV below the conduction-band bottom. (+1/0) lies 1.36 eV above the valence-band top and 0.93 eV below the conduction-band bottom. (0/−1) lies 2.23 eV above the valence-band top and 0.06 eV below the conduction-band bottom.", "Counting from the valence-band top, the study from r²SCAN's energies, in the same gap, has (+2/+1) at 1.17 eV; (+1/0) at 1.41 eV; (0/−1) at 2.09 eV.", "At a charge of +2, it has 4 P at 2.24 Å, where Al had 4 P at 2.36 Å. At a charge of +1, with one unpaired electron and 83% of the atoms' spin on five P, it has 4 P at 2.31 to 2.34 Å, where Al had 4 P at 2.36 Å. At a charge of 0, it has 3 P at 2.22 Å, where Al had 4 P at 2.36 Å, and lies 1.2 Å off the site. At a charge of −1, with one unpaired electron and 60% of the atoms' spin on two P, it has 3 P at 2.24 to 2.37 Å, where Al had 4 P at 2.36 Å, and lies 1.0 Å off the site.", "The defect's own relaxation in HSE06 gained 0.01 eV at +2, 0.00 eV at +1, 0.01 eV at 0, 0.02 eV at −1 and 0.02 eV at −2.", "At a charge of +1 the defect can capture a hole from the valence-band top, which frees 1.31 eV. The atoms then move, by 1.4 amu^½ Å in mass-weighted distance, and give 0.29 eV to phonons, so the emission peaks at 1.02 eV. Of that relaxation, 0.06 eV is the correction for the cell's size, mostly for the ions' polarisation beyond it. The motion and its forces are only those within the cell. By the forces that set off that motion, the phonons' mean energy is 36 meV, and so the Huang–Rhys factor is 8.2. That makes the band 0.24 eV wide at half its height in the cold, and 0.31 eV at 300 K. The two states' parabolas cross 0.90 eV up, which is the classical barrier to capture without light. Any error in HSE06's gap passes into these energies. Stiff modes rule the phonons' mean energy, so the Huang–Rhys factor is a lower bound. In our one test, HSE06 put the emission of C in GaN 0.6 eV too low.", "The charge +1 is stable by only 0.03 eV, which is within this method's error, so it may not be stable at all. The level (0/−1) lies so near the conduction-band bottom that the charge −1 may not be stable."]}, "run_times": {"this_property": ["Our DFT code, r²SCAN single point (8 atoms, 54 k-points): 4 s on 4 vCPUs (AMD EPYC).", "Our DFT code, HSE06 single point with band energies (8 atoms, 54 k-points, bands at 2 k-points): 17 s on 16 vCPUs (AMD EPYC).", "Our DFT code, r²SCAN single point with band energies (8 atoms, 108 k-points, bands at 4 k-points): 5 s on 4 vCPUs (AMD EPYC).", "Our DFT code, r²SCAN DFPT Γ-point phonons, permittivity and Born charges with their ground state (8 atoms, 5×5×5 k-mesh, 5×5×5 k-mesh for the density and further k-points of its own for the field's response): 19 s on 16 vCPUs (AMD EPYC).", "pydefect, finite-size charge corrections, 27 runs: 1 to 3 s each on 4 vCPUs, summing to 56 s.", "Its runs, timed or not, include those on the perfect crystal, and the semilocal search for the defect's structures."]}}